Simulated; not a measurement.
{"material": "amorphous SiO₂/largely crystalline HfO₂ with an oxide layer of Nd, at 3.6×10¹⁴ cations/cm²", "family": "thinner and thicker dipole layers between amorphous silica and largely crystalline hafnia", "design": {"dopant": "Nd", "codopant": null, "share": 50, "cations": 4}, "added_cations_1e14_per_cm2": {"Nd": 3.63}, "method": "Learned potentials made this structure. NEP89 quenched the two films, and PET-MAD relaxed them, and then, with every mass set to 25 u, melted the middle of the stack at 5000 K, held it at 3200 K for 4.5 ps, cooled it to 1400 K in 9 ps and then to 100 K, and relaxed it. r²SCAN in our DFT code at 500 eV (PAW, Γ point, dipole correction) then relaxed it for up to 12 steps, towards 0.12 eV/Å. Atoms tagged 0 stayed where the potentials put them, and those tagged 2 moved as one body. The undoped stacks' and crystalline oxides' values were calculated beforehand in our DFT code, with the same PAW files. A threshold shift is the vacuum step of a blank, which is the same stack with a layer of HfO₂, less this stack's. The learned potential is poor for open 4f shells, so it melted La in place of Nd, and only the DFT relaxation tells the two apart. There Nd is trivalent, with its 4f electrons held in the core, so their levels are left out of the gap. The blank's layer has as many cations as this one. What HSE06 adds to the blank is taken from a blank with eight. No cell was tested for whether bonds still join the silica to the hafnia.", "check_against_measurements": "At this dose the method failed its check. With La, Al and Y, mean shifts from the blank were 0.165 V off, where predicting no shift gives 0.166, though the three came out in the measured order. From the stack with no layer, which wasn't the check's zero, they were 0.05 V off. The measured values were interpolated or scaled from other doses, and the other elements and quantities are unchecked at this one. No measured shift was compared for Nd.", "limits": "There is no silicon channel, gate metal or fixed charge, and the layer was put at the interface by hand. The potentials have no explicit long-range electrostatics. PET-MAD's energies favour large dipoles more than r²SCAN's do, so it probably exaggerates differences between layers. The slab's free faces can set its gap. The melt's height is fixed by an assumed volume for each oxide, which the added thickness mostly repeats.", "note": "This is one small glass. Its step scatters from glass to glass by 0.6 to 1.2 V, depending on the layer, so only the mean of many is a prediction. A state's shares are as our DFT code divides it among the atoms, and another division would give other shares.", "caution": "Some of these results are doubtful; see the notes after them.", "zero_of_the_shifts": "The blank only adds HfO₂ to HfO₂, which should shift nothing, yet its vacuum step lies 0.21 ± 0.05 V from that of the stack with no layer, for an unknown cause. So the zero of these shifts is unsure by about that much, and those from the blank were mostly more negative than the measured ones.", "threshold_shift_of_all_cells_V": {"mean": -0.3, "standard_error": 0.073, "cells": 127, "mean_from_the_stack_with_no_layer": -0.086}, "r2SCAN": {"vacuum_step_hafnia_less_silica_eV": -1.177, "slab_gap_eV": 4.315, "highest_filled_state_shares": {"Si": 0.02, "O": 0.95, "Hf": 0.01, "Nd": 0.02}, "lowest_empty_state_shares": {"Si": 0.0, "O": 0.41, "Hf": 0.59, "Nd": 0.0}, "threshold_shift_V": -0.644, "largest_force_left_eV_per_angstrom": 0.07, "dopants": {"Nd": {"effective_coordination_number": 4.98, "oxygen_bond_angstrom": 2.348, "share_of_its_oxygens_on_Si": 0.74, "share_of_its_oxygens_on_Hf": 0.53}}, "Si_O_Si_bridges": 40, "oxygens_on_one_Si": 16, "O_O_bonds": 0}, "structure_from_the_learned_potentials": {"cell_angstrom": [10.5, 10.5, 28.0], "elements": "Si Si Si O O O O O Si O O O O O O O O O Si O Si O O O Si O O O O O Si O Si O O Si Si O Si Si Si O O O Si O O O Si O O Si O Si Si O O O O O O O O Si O O O Si Si O Si Si Hf O O Hf Hf O Hf O O O O O O Hf O Hf O Hf Hf O O Hf Hf O O O O Hf O O Hf O O O O Hf Hf Hf O Hf O O O O O Hf O O O O O Hf O Hf Hf O Hf O O O Hf O Hf O O O O O Hf O O O O Nd Nd Nd O O O O O Nd", "tags": "1010001100100101101101001010101101011000111101100110110100011001010110001221222122211212222212121222111211211122111121211121212211112222212111211111111111", "positions_angstrom": [[5.872, 7.647, 11.314], [5.356, 6.507, 5.859], [5.494, 1.638, 9.188], [4.18, 5.397, 5.698], [1.628, 4.806, 5.626], [1.114, 8.47, 7.793], [4.673, 2.407, 10.373], [4.491, 3.663, 12.656], [8.049, 5.33, 6.071], [6.78, 2.412, 8.524], [2.825, 1.776, 12.304], [6.089, 2.103, 6.007], [2.906, 4.525, 7.922], [2.76, 9.648, 11.507], [0.042, 10.028, 5.994], [0.509, 4.776, 11.888], [7.052, 6.509, 11.175], [6.75, 5.894, 5.266], [3.185, 5.539, 9.161], [6.301, 9.09, 11.966], [1.043, 8.726, 6.201], [5.421, 8.031, 9.801], [2.514, 9.02, 5.642], [9.442, 9.755, 8.327], [0.316, 1.958, 9.419], [4.476, 9.098, 7.545], [1.242, 7.559, 12.63], [7.927, 3.803, 6.579], [8.593, 7.89, 13.377], [8.487, 1.21, 6.776], [0.534, 4.725, 10.302], [0.808, 10.397, 12.611], [0.017, 8.71, 8.951], [1.79, 5.74, 10.018], [3.513, 2.834, 5.985], [1.986, 0.589, 11.64], [8.46, 2.312, 11.332], [0.571, 7.324, 5.54], [4.574, 1.642, 6.358], [4.758, 7.742, 8.379], [4.357, 2.226, 11.967], [9.287, 2.026, 9.935], [5.962, 0.282, 9.941], [5.339, 1.006, 12.496], [0.358, 5.767, 5.979], [1.329, 1.039, 10.268], [0.551, 8.977, 10.425], [5.62, 6.753, 7.442], [9.351, 6.058, 8.505], [0.99, 3.401, 9.531], [9.489, 5.048, 9.782], [4.083, 9.208, 5.964], [4.358, 5.122, 10.184], [8.513, 8.758, 14.698], [9.804, 0.37, 7.198], [9.56, 7.45, 9.235], [4.896, 7.964, 5.24], [0.142, 5.61, 7.6], [4.504, 1.344, 7.963], [7.787, 0.855, 11.702], [8.383, 6.822, 17.318], [0.369, 1.413, 7.903], [4.37, 0.25, 5.54], [0.344, 4.921, 15.46], [9.456, 5.36, 5.244], [4.806, 6.793, 12.201], [3.315, 7.041, 8.545], [1.289, 8.908, 11.858], [6.372, 0.126, 11.501], [8.207, 6.273, 7.391], [3.06, 4.377, 6.299], [7.349, 2.369, 6.988], [6.897, 4.134, 15.463], [9.916, 5.219, 22.704], [6.419, 8.026, 22.759], [8.103, 10.499, 18.679], [1.169, 9.177, 22.328], [9.918, 10.469, 22.705], [8.166, 3.926, 22.333], [10.131, 3.901, 18.752], [1.168, 7.707, 20.938], [1.166, 5.183, 20.746], [2.916, 5.219, 22.7], [0.763, 5.784, 16.86], [4.825, 0.372, 17.008], [2.918, 1.343, 21.23], [9.402, 5.365, 14.892], [8.169, 9.176, 22.333], [6.414, 2.776, 22.76], [6.416, 1.34, 21.235], [1.167, 3.927, 22.328], [8.165, 2.455, 20.946], [6.52, 6.32, 19.09], [2.918, 6.593, 21.23], [8.384, 5.3, 18.62], [4.676, 10.432, 20.747], [6.73, 9.093, 18.438], [2.918, 8.029, 22.755], [4.673, 5.183, 20.748], [4.668, 3.927, 22.33], [2.864, 6.262, 19.136], [6.751, 4.975, 13.59], [1.092, 0.012, 18.478], [8.168, 7.706, 20.944], [6.173, 1.07, 19.109], [8.13, 3.976, 17.129], [8.166, 5.18, 20.75], [5.914, 4.859, 11.721], [10.379, 7.751, 17.392], [4.694, 5.444, 18.507], [4.67, 7.707, 20.942], [9.915, 1.341, 21.233], [5.713, 5.674, 16.625], [9.85, 1.245, 19.15], [5.738, 3.765, 18.674], [8.458, 10.355, 14.358], [8.166, 10.431, 20.75], [4.67, 2.327, 17.941], [6.417, 5.217, 22.707], [0.565, 1.047, 16.891], [5.441, 2.828, 16.102], [7.797, 2.522, 14.757], [1.166, 10.432, 20.746], [9.649, 2.46, 17.424], [9.92, 8.028, 22.756], [4.774, 9.785, 18.637], [4.671, 9.177, 22.331], [1.165, 2.456, 20.939], [1.413, 4.94, 18.643], [0.177, 3.352, 15.896], [4.62, 7.93, 17.862], [10.105, 6.422, 19.116], [6.419, 6.59, 21.234], [4.668, 2.457, 20.94], [9.916, 6.592, 21.232], [6.418, 10.467, 22.709], [2.919, 10.469, 22.698], [7.319, 3.484, 11.218], [2.915, 2.779, 22.754], [9.785, 8.509, 15.679], [6.479, 7.513, 17.095], [3.049, 0.856, 18.959], [9.918, 2.778, 22.757], [9.69, 9.282, 18.503], [8.152, 1.101, 17.043], [8.984, 5.846, 12.701], [2.609, 5.671, 12.637], [6.433, 0.742, 15.223], [9.537, 2.644, 12.462], [7.042, 8.61, 15.508], [1.597, 5.082, 14.482], [3.137, 3.863, 18.125], [1.577, 8.785, 17.738], [10.019, 1.473, 14.27]]}, "structure_after_r2SCAN": {"cell_angstrom": [10.5, 10.5, 28.0], "elements": "Si Si Si O O O O O Si O O O O O O O O O Si O Si O O O Si O O O O O Si O Si O O Si Si O Si Si Si O O O Si O O O Si O O Si O Si Si O O O O O O O O Si O O O Si Si O Si Si Hf O O Hf Hf O Hf O O O O O O Hf O Hf O Hf Hf O O Hf Hf O O O O Hf O O Hf O O O O Hf Hf Hf O Hf O O O O O Hf O O O O O Hf O Hf Hf O Hf O O O Hf O Hf O O O O O Hf O O O O Nd Nd Nd O O O O O Nd", "tags": "1010001100100101101101001010101101011000111101100110110100011001010110001221222122211212222212121222111211211122111121211121212211112222212111211111111111", "positions_angstrom": [[5.906, 7.629, 11.312], [5.356, 6.507, 5.859], [5.499, 1.632, 9.183], [4.18, 5.397, 5.698], [1.628, 4.806, 5.626], [1.114, 8.47, 7.793], [4.691, 2.409, 10.372], [4.52, 3.677, 12.646], [8.049, 5.33, 6.071], [6.78, 2.412, 8.524], [2.854, 1.792, 12.275], [6.089, 2.103, 6.007], [2.906, 4.525, 7.922], [2.838, 9.701, 11.385], [0.042, 10.028, 5.994], [0.532, 4.844, 11.895], [7.079, 6.484, 11.152], [6.75, 5.894, 5.266], [3.18, 5.54, 9.156], [6.327, 9.085, 11.955], [1.043, 8.726, 6.201], [5.431, 8.008, 9.802], [2.514, 9.02, 5.642], [9.442, 9.755, 8.327], [0.301, 1.968, 9.407], [4.476, 9.098, 7.545], [1.509, 7.598, 12.632], [7.927, 3.803, 6.579], [8.74, 7.796, 13.239], [8.487, 1.21, 6.776], [0.537, 4.74, 10.313], [0.909, 10.382, 12.588], [0.017, 8.71, 8.951], [1.79, 5.746, 10.009], [3.513, 2.834, 5.985], [2.036, 0.608, 11.586], [8.478, 2.294, 11.268], [0.571, 7.324, 5.54], [4.574, 1.642, 6.358], [4.758, 7.742, 8.379], [4.389, 2.234, 11.97], [9.251, 2.002, 9.848], [5.966, 0.275, 9.93], [5.379, 1.014, 12.49], [0.358, 5.767, 5.979], [1.302, 1.047, 10.256], [0.595, 8.923, 10.422], [5.62, 6.753, 7.442], [9.351, 6.058, 8.505], [0.975, 3.408, 9.551], [9.49, 5.06, 9.796], [4.083, 9.208, 5.964], [4.33, 5.117, 10.199], [8.686, 8.655, 14.563], [9.804, 0.37, 7.198], [9.551, 7.456, 9.218], [4.896, 7.964, 5.24], [0.142, 5.61, 7.6], [4.504, 1.344, 7.963], [7.814, 0.844, 11.676], [8.533, 6.665, 17.186], [0.369, 1.413, 7.903], [4.37, 0.25, 5.54], [0.517, 4.766, 15.312], [9.456, 5.36, 5.244], [4.858, 6.769, 12.215], [3.315, 7.041, 8.545], [1.415, 8.91, 11.812], [6.393, 0.121, 11.484], [8.207, 6.273, 7.391], [3.06, 4.377, 6.299], [7.349, 2.369, 6.988], [7.016, 3.982, 15.373], [10.084, 5.036, 22.567], [6.588, 7.843, 22.622], [8.265, 10.322, 18.55], [1.338, 8.994, 22.192], [10.086, 10.286, 22.568], [8.335, 3.744, 22.196], [10.3, 3.732, 18.61], [1.336, 7.524, 20.801], [1.335, 5.0, 20.609], [3.085, 5.036, 22.563], [0.892, 5.609, 16.736], [5.027, 0.206, 16.871], [3.086, 1.16, 21.093], [9.586, 5.235, 14.746], [8.338, 8.993, 22.196], [6.583, 2.594, 22.623], [6.585, 1.157, 21.098], [1.336, 3.744, 22.191], [8.334, 2.273, 20.81], [6.677, 6.149, 18.955], [3.087, 6.41, 21.093], [8.554, 5.151, 18.485], [4.844, 10.25, 20.61], [6.902, 8.91, 18.326], [3.087, 7.846, 22.618], [4.842, 5.0, 20.611], [4.836, 3.744, 22.193], [3.025, 6.088, 18.993], [6.858, 4.888, 13.529], [1.231, -0.159, 18.317], [8.337, 7.523, 20.807], [6.348, 0.898, 18.979], [8.277, 3.821, 17.016], [8.335, 4.997, 20.613], [5.944, 4.836, 11.69], [10.543, 7.587, 17.238], [4.858, 5.272, 18.37], [4.839, 7.524, 20.805], [10.084, 1.158, 21.096], [5.872, 5.527, 16.498], [9.994, 1.089, 19.009], [5.875, 3.585, 18.528], [8.651, 10.251, 14.244], [8.335, 10.248, 20.613], [4.808, 2.152, 17.796], [6.586, 5.034, 22.57], [0.699, 0.89, 16.749], [5.594, 2.654, 15.957], [7.97, 2.41, 14.639], [1.334, 10.249, 20.609], [9.791, 2.306, 17.286], [10.089, 7.846, 22.619], [4.939, 9.626, 18.502], [4.84, 8.994, 22.194], [1.334, 2.273, 20.802], [1.575, 4.77, 18.507], [0.297, 3.182, 15.723], [4.781, 7.79, 17.707], [10.274, 6.262, 18.981], [6.588, 6.408, 21.097], [4.837, 2.275, 20.804], [10.085, 6.409, 21.095], [6.587, 10.284, 22.572], [3.088, 10.287, 22.562], [7.336, 3.461, 11.169], [3.084, 2.596, 22.617], [9.94, 8.35, 15.548], [6.64, 7.379, 16.956], [3.219, 0.684, 18.816], [10.086, 2.596, 22.62], [9.859, 9.117, 18.364], [8.284, 0.936, 16.914], [8.974, 5.714, 12.639], [2.67, 5.67, 12.55], [6.658, 0.6, 15.168], [9.614, 2.649, 12.325], [7.22, 8.531, 15.401], [1.827, 4.924, 14.418], [3.279, 3.678, 17.981], [1.736, 8.634, 17.561], [10.099, 1.445, 14.114]]}, "notes_on_the_results": {"known_limit": "Where our DFT code holds a lanthanide's 4f shell in the core, it uses pslibrary's PAW files with an added f projector. That projector was set by agreement with VASP, so a repeat in VASP isn't wholly independent. "}, "run_times": ["melt and quench of 2 cells with the learned potential PET-MAD, 64 runs (154 atoms): 2,499 to 5,071 s each on 4 vCPUs (AMD EPYC, Intel Xeon).", "r²SCAN relaxation in our DFT code, 127 runs (154 atoms): 107 to 627 s each on 16 vCPUs (AMD EPYC, Intel Xeon).", "HSE06 single point in our DFT code, 4 runs (154 atoms): 523 to 857 s each on 16 vCPUs (AMD EPYC, Intel Xeon)."]}